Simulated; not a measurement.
{"title": "Selective deposition: H₂ [hydrogen] on what Mo(NMe₂)₄ [tetrakis(dimethylamido)molybdenum] leaves on amorphous Si₃N₄ with 4.3 NH₂ and 4.3 NH per nm²", "notation": "A star marks what is bound to the surface. NMe₂ is dimethylamido. Where an atom is called the face's, it may be the fragment's.", "series": [{"series": "Selective deposition: H₂ [hydrogen] on what Mo(NMe₂)₄ [tetrakis(dimethylamido)molybdenum] leaves on each surface", "what_changes": "the surface"}, {"series": "Selective deposition: H₂ [hydrogen] on what each precursor leaves on amorphous Si₃N₄ with 4.3 NH₂ and 4.3 NH per nm²", "what_changes": "the precursor"}, {"series": "Selective deposition: each co-reactant on what Mo(NMe₂)₄ [tetrakis(dimethylamido)molybdenum] leaves on amorphous Si₃N₄ with 4.3 NH₂ and 4.3 NH per nm²", "what_changes": "the co-reactant"}], "method": {"slab": "The slab was cut from a glass that learned NEP potentials quenched from the melt, and that r²SCAN+rVV10 relaxed to zero stress. Its lower part is held, and the cut bonds there are capped with H. The learned PET-MAD-S 1.6 annealed both the glass and the slab's top, and r²SCAN+rVV10 then chose among several forms. It carries the product of the fastest first reaction that was found, N–H* + Mo(NMe₂)₄ → N–Mo(NMe₂)₃* + HNMe₂. For this record DFT relaxed all but the 39 held atoms of the slab's 132 (MoSi₃₁C₆H₄₅N₄₉), in a periodic cell of 10.73 by 10.87 Å at 87° (1.16 nm²) that is 30 Å high.", "dft": "Plane-wave PAW DFT, with a cutoff of 510 eV (around which the plane waves fade out), the Γ point alone, Gaussian smearing of 0.01 eV and a dipole correction. Each gas is one molecule in a box, at the same cutoff. Structures were converged on r²SCAN+rVV10's own forces, to 0.03 eV/Å unless a doubt says otherwise, by our optimiser, in which a learned potential only chooses the next point. Each energy is then a single point with a search for lower electronic states, magnetic ones included. The values in HSE06-D3(BJ), optB88-vdW, rev-vdW-DF2 and ωB97M-V are such single points on r²SCAN+rVV10's structures, and not those methods' own minima or saddles.", "search_for_poses": "The bound state is the lowest unreacted one that the searches for reactions met, so only places near the reacting sites were tried.", "search_for_reactions": "The sorts of reaction were chosen by rule, from the molecule's groups and the face's sites. Each was searched with the potential PET-MAD (PET-MAD-S 1.6, learned from r²SCAN without spin), with D3(BJ) added, from many docked starts at a few sites of each kind, by climbing from half-made bonds and by driving them. A second search with a learned potential proposed further paths. DFT followed the likeliest paths of the likeliest sorts, going by their tops and by how firmly their products are held. A product is its own path's, and a lower one may lie at another site. A saddle has a negative curvature in DFT, and was followed down on both sides. No barrier was searched for between the gas, the bound state and a path's own start. A lower path, or another reaction altogether, may exist.", "warnings": "The optimiser's points go through the program's interface for dynamics, which can warn of a trajectory's energy whenever the search jumps to an unrelated structure. A real change of electronic state at a given structure shows against its single point, and is then listed as a doubt.", "states": "All of these are r²SCAN+rVV10's, unless a key names another method. An atom's number is its place in the cell, and a bonded neighbour is any atom within about 1.3 times the sum of the covalent radii, which at a saddle can be a mere contact. Energies count from the surface before the step, with any arriving gas far away. An imaginary wavenumber is from DFT's curvature along a direction that the optimiser's model gave, so its size is a lower limit. A slab's gap and edges are those of the whole thin slab at its k-points, surface states and underside included, so they aren't the material's own. Where a molecule has no bound empty level, its LUMO is a state of its box. The dipole is the whole cell's, and is positive where its positive end is on top. Lists of vibrations hold the other atoms still, and so can give a smaller imaginary one. Positions are those of the molecule and the atoms that hold it, with the vacuum along +z."}, "known_errors": ["This method's transition states missed our check against measurements: r²SCAN+rVV10 put 18 of 19, mostly of small molecules on silicon and metals, lower against the gas than experiments do, and was off by 0.38 eV on average (76% of their mean size, or 3.7 decades in a rate at 250 °C), and rev-vdW-DF2 by 0.30 eV (59%). A second check judged r²SCAN+rVV10's mean errors by pass marks that we fixed beforehand. Its measurements are mostly of small molecules, and its desorptions mostly of weakly bound ones, near 200 K. The 55 free-energy barriers to desorption from metals were 22% off, mostly too high, which passes, but is no better than guessing one value for all (rev-vdW-DF2 was 30% off, mostly too low, and misses). Without Au and Ag r²SCAN+rVV10's error is 32%, which would miss. The 31 on bare oxides and graphite were 18% off, which passes (rev-vdW-DF2 was 29% off, and misses). The 20 prefactors of desorption were 1.5 decades off, mostly too high, which only just passes, but is no better than guessing one value for all. The 16 free-energy barriers to a first reaction on metals were 26% off, mostly too low, which misses (rev-vdW-DF2 was 26% off, mostly too low, and misses). The 14 free-energy barriers to a layer's decomposition on metals were 51% off, mostly too high, which misses, and is no better than guessing one value for all (rev-vdW-DF2 was 50% off, and misses). The worst was four times too high, in a perfect layer that left its fragments no free site, and 3 more layers gave no value. The 10 chances that a precursor reacts at a collision were 4.2 decades off, too high in 8, which misses, and is no better than guessing one value for all (rev-vdW-DF2 was 4.0 decades off, too high in 8, and misses). About half of those references are our estimates from the dose that saturates a face, whereas the calculation is for its best site. The 12 chances that H₂ or CH₄ reacts at a collision with a metal were 1.6 decades off, too high in 12, which passes (rev-vdW-DF2 was 1.0 decades off, too high in 10, and passes). The 43 full layers' densities were 27% off, which misses. On metals the outcome was right for 42 of 43 molecules that react on heating, and 18 of 27 that leave whole, which misses. Another 5 of its slowest cases hadn't ended. No rate was checked for a precursor of Mo, Ru or Hf, on a native oxide, or for any precursor on a layer.", "In r²SCAN+rVV10, 39 bound states moved by 0.02 eV on average (1% of the binding), and by 0.2 eV at most. The tops of 34 fastest reactions moved by 0.11 eV (11% of the barrier): four were lower by 0.1 to 0.5 eV, and three were higher, the worst by 0.8 and 1.2 eV. Once a slower reaction's top fell by 0.5 eV, which made it the fastest. Both searches share their potentials and their rules for sites, so they can miss the same path.", "Outside the rates, energies are electronic ones, extrapolated to no smearing, with no zero-point, thermal or entropy terms and no spin–orbit coupling. They hold for this slab and coverage, and the slab's size wasn't varied for this case.", "The face is one ideal slab, without steps, defects or impurities other than any that its description names, and it carries one such molecule in each cell.", "These are calculated steps on ideal slabs, and no forecast of whether or where a film grows, even where the methods agree. A rule that we built on such steps called 22 of 50 published cases of selective deposition rightly (44%), where always saying “no selectivity” gets 25.", "The Si₃N₄ slab isn't in its lowest form. The values here count from the slab as it was prepared, unless they say otherwise."], "doubts": ["This is one patch of 1.2 nm² of one glass, whose sites differ from each other and from other patches'. Its top has tetrahedra that share an edge, which may be unusually reactive.", "The fragment is taken as given. By r²SCAN+rVV10 at 250 °C and 10 Pa it forms at 10^-1.6 s⁻¹ for each site. That first reaction has doubts of its own.", "Some of these results are doubtful; see the notes after them."], "binding": {"reference": "The binding counts from another form of the surface, 0.08 eV below the prepared one in r²SCAN+rVV10, which was met in this search, so that the surface's own rearrangement isn't taken for binding. “The surface alone” below is that form, whose levels and dipole can differ from the prepared one's.", "value": {"quantity": "adsorption energy, which is negative where it binds. With its sign turned it's the barrier to desorption, if none lies in the way of adsorption", "eV": {"r²SCAN+rVV10": -0.15, "HSE06-D3(BJ)": 0.09, "optB88-vdW": -0.05, "rev-vdW-DF2": -0.06, "ωB97M-V": 0.05}, "agreement": "The slab's 5 methods with dispersion disagree on the sign, and span 0.24 eV, or 160% of r²SCAN+rVV10's value."}, "held_by": "2 bonds between its H and the face's Mo", "shortest_distances_Å": {"its H to the face's Mo": 1.83}, "its_most_stretched_bond": "H–H, by 16%", "states": {"the surface alone": {"bonded_neighbours_Å": {"Mo105": "N116 1.92, N107 1.92, N125 1.95, N100 1.98"}, "bader_charges_e": {"Mo105": 1.87}, "gap_eV": {"r²SCAN+rVV10": 1.73, "HSE06-D3(BJ)": 2.87}, "band_edges_from_the_vacuum_eV": {"r²SCAN+rVV10": {"highest_filled": -2.81, "lowest_empty": -1.09}, "HSE06-D3(BJ)": {"highest_filled": -3.7, "lowest_empty": -0.83}}, "dipole_e_Å": 0.55}, "the free molecule": {"bonded_neighbours_Å": {"H133": "H134 0.74", "H134": "H133 0.74"}, "bader_charges_e": {"H133": 0.0, "H134": 0.0}, "homo_lumo_gap_eV": {"r²SCAN+rVV10": 10.91, "HSE06-D3(BJ)": 11.49}}, "the bound molecule": {"bonded_neighbours_Å": {"Mo105": "H134 1.83, H133 1.87, N116 1.96, N125 1.96, N107 1.97, N100 2.03", "H133": "H134 0.86, Mo105 1.87", "H134": "H133 0.86, Mo105 1.83"}, "bader_charges_e": {"Mo105": 1.92, "H133": -0.08, "H134": -0.05, "sum over the atoms from the gas": -0.13}, "gap_eV": {"r²SCAN+rVV10": 2.25, "HSE06-D3(BJ)": 3.38}, "dipole_e_Å": 0.62}}, "vibrations": {"method": "r²SCAN+rVV10, harmonic, with imaginary wavenumbers written as negative", "moving_atoms": "H2", "zero_point_energy_less_the_reactants_eV": 0.19, "wavenumbers_per_cm": [2801, 1623, 987, 869, 651, 594]}, "positions_Å": "N100 7.00 7.56 14.05; Mo105 7.54 8.23 15.88; N107 6.04 7.33 16.77; N116 9.17 7.17 16.09; N125 7.13 10.15 15.81; H133 7.87 8.62 17.69; H134 8.49 9.01 17.24"}, "notes_on_the_binding": ["HSE06-D3(BJ)'s values are less sure, since the program warned of the bound molecule (dispersion reference change)."], "reactions": [{"sort": "transfer of its hydrogen to the fragment's NMe₂", "equation": "Mo(NMe₂)₃* + H₂ → MoH(NMe₂)₂* + HNMe₂", "reacting_bonds": {"where_the_path's_search_began": "at the grafted Mo, with the molecule's hydrogen going straight to the NMe₂", "bonds_to_form": ["H134–N116", "Mo105–H133"], "bonds_to_break": ["H133–H134"], "bonds_free_to_break_or_stay": ["Mo105–N116"]}, "outcome": "One saddle was found on the path. The product has a lower form, which a learned potential found and DFT relaxed, and the way to it wasn't calculated. DFT relaxed another start at this site to a minimum with the by-product still adsorbed, and that gives the products on the surface. No way to it was joined.", "doubts": ["Some of these results are doubtful; see the notes after them."], "reference": "Its energies count from another form of the surface, 0.08 eV below the prepared one in r²SCAN+rVV10.", "values": [{"quantity": "barrier, from the bound molecule to the highest saddle", "eV": {"r²SCAN+rVV10": 1.04, "HSE06-D3(BJ)": 0.91, "optB88-vdW": 1.06, "rev-vdW-DF2": 1.04, "ωB97M-V": 0.9}, "agreement": "The slab's 5 methods with dispersion span 0.16 eV, or 15% of r²SCAN+rVV10's value."}, {"quantity": "energy of the highest saddle, from the reactants apart", "eV": {"r²SCAN+rVV10": 0.89, "HSE06-D3(BJ)": 1.0, "optB88-vdW": 1.01, "rev-vdW-DF2": 0.98, "ωB97M-V": 0.95}, "agreement": "The slab's 5 methods with dispersion agree on the sign, and span 0.12 eV, or 13% of r²SCAN+rVV10's value."}, {"quantity": "reaction energy with all the products on the surface, from the reactants apart", "eV": {"r²SCAN+rVV10": -0.04, "HSE06-D3(BJ)": -0.1, "optB88-vdW": 0.06, "rev-vdW-DF2": 0.09, "ωB97M-V": -0.26}, "agreement": "The slab's 5 methods with dispersion disagree on the sign, and span 0.35 eV, about a value near zero."}, {"quantity": "reaction energy with the by-product in the gas, from the reactants apart", "eV": {"r²SCAN+rVV10": 0.91, "HSE06-D3(BJ)": 0.87, "optB88-vdW": 1.08, "rev-vdW-DF2": 0.96, "ωB97M-V": 0.82}, "agreement": "The slab's 5 methods with dispersion agree on the sign, and span 0.26 eV, or 29% of r²SCAN+rVV10's value."}, {"quantity": "the same, with the product in its settled form", "eV": {"r²SCAN+rVV10": 0.81, "HSE06-D3(BJ)": 0.76, "optB88-vdW": 1.01, "rev-vdW-DF2": 0.87, "ωB97M-V": 0.77}, "agreement": "The slab's 5 methods with dispersion agree on the sign, and span 0.25 eV, or 31% of r²SCAN+rVV10's value."}, {"quantity": "desorption energy of the by-product, which includes the surface's relaxation afterwards, with no barrier searched for", "eV": {"r²SCAN+rVV10": 0.95, "HSE06-D3(BJ)": 0.97, "optB88-vdW": 1.03, "rev-vdW-DF2": 0.87, "ωB97M-V": 1.09}, "agreement": "The slab's 5 methods with dispersion agree on the sign, and span 0.22 eV, or 23% of r²SCAN+rVV10's value."}], "notes": ["The search met a form of the surface 0.08 eV below the one that it began from, and energies count from the lower. A state that doesn't share that form may be too high by about as much.", "Where two minima follow each other on the path, the saddle between them wasn't located. They can differ in conformation or in bonding.", "HSE06-D3(BJ)'s values are less sure, since the program warned of the path's start and the saddle (dispersion reference change)."], "states": [{"state": "the path's start", "is": "a minimum", "energy_eV": -0.15, "lengths_Å": {"H134–N116": 2.27, "Mo105–H133": 1.87, "H133–H134": 0.86, "Mo105–N116": 1.96}, "bonded_neighbours_Å": {"Mo105": "H134 1.83, H133 1.87, N116 1.96, N125 1.96, N107 1.97, N100 2.03", "N116": "C115 1.44, C117 1.45, Mo105 1.96", "H133": "H134 0.86, Mo105 1.87", "H134": "H133 0.86, Mo105 1.83"}, "bader_charges_e": {"Mo105": 1.92, "N116": -1.14, "H133": -0.08, "H134": -0.05, "sum over the atoms from the gas": -0.13}, "gap_eV": {"r²SCAN+rVV10": 2.25, "HSE06-D3(BJ)": 3.38}, "dipole_e_Å": 0.62, "other_bonds_since_the_reactants": "Mo105–H134 formed"}, {"state": "the saddle", "is": "a saddle", "energy_eV": 0.89, "lengths_Å": {"H134–N116": 1.32, "Mo105–H133": 1.92, "H133–H134": 1.01, "Mo105–N116": 2.1}, "angles_deg": {"H133–H134–N116": 151, "Mo105–N116–H134": 65, "H134–H133–Mo105": 76, "N116–Mo105–H133": 68}, "imaginary_wavenumber_per_cm": 1146, "bonded_neighbours_Å": {"Mo105": "H133 1.92, H134 1.94, N107 1.92, N125 1.96, N100 2.02, N116 2.10", "N116": "H134 1.32, C115 1.44, C117 1.45, Mo105 2.10", "H133": "Mo105 1.92", "H134": "N116 1.32, Mo105 1.94"}, "bader_charges_e": {"Mo105": 1.85, "N116": -1.18, "H133": -0.38, "H134": 0.33}, "gap_eV": {"r²SCAN+rVV10": 1.48, "HSE06-D3(BJ)": 2.75}, "dipole_e_Å": 0.41}, {"state": "intermediate 1", "is": "a minimum", "energy_eV": 0.43, "lengths_Å": {"H134–N116": 1.01, "Mo105–H133": 1.74, "H133–H134": 1.86, "Mo105–N116": 2.23}}, {"state": "the path's end", "is": "a minimum", "energy_eV": 0.32, "lengths_Å": {"H134–N116": 1.02, "Mo105–H133": 1.72, "H133–H134": 3.17, "Mo105–N116": 2.24}, "bonded_neighbours_Å": {"Mo105": "H133 1.72, N107 1.93, N125 1.94, N100 2.07, N116 2.24", "N116": "H134 1.02, C117 1.47, C115 1.48, Mo105 2.24", "H133": "Mo105 1.72", "H134": "N116 1.02"}, "bader_charges_e": {"Mo105": 1.77, "N116": -1.06, "H133": -0.39, "H134": 0.38}, "gap_eV": {"r²SCAN+rVV10": 1.5, "HSE06-D3(BJ)": 2.67}, "dipole_e_Å": 0.39}, {"state": "the surface after the step", "is": "a minimum", "lengths_Å": {"Mo105–H133": 1.71}, "bonded_neighbours_Å": {"Mo105": "H133 1.71, N107 1.90, N125 1.94, N100 1.94", "H133": "Mo105 1.71"}, "bader_charges_e": {"Mo105": 1.71, "H133": -0.4}, "gap_eV": {"r²SCAN+rVV10": 1.42, "HSE06-D3(BJ)": 2.63}, "band_edges_from_the_vacuum_eV": {"r²SCAN+rVV10": {"highest_filled": -2.95, "lowest_empty": -1.53}, "HSE06-D3(BJ)": {"highest_filled": -3.77, "lowest_empty": -1.14}}, "dipole_e_Å": 0.67}, {"state": "the leaving gas", "is": "a molecule of C₂H₇N", "lengths_Å": {"H134–N116": 1.01}, "bonded_neighbours_Å": {"N116": "H134 1.01, C115 1.45, C117 1.45", "H134": "N116 1.01"}, "bader_charges_e": {"N116": -1.03, "H134": 0.34}, "homo_lumo_gap_eV": {"r²SCAN+rVV10": 5.15, "HSE06-D3(BJ)": 5.61}}, {"state": "the settled product", "bonded_neighbours_Å": {"Mo105": "H133 1.72, N107 1.89, N125 1.91, N100 1.97", "H133": "Mo105 1.72"}, "bader_charges_e": {"Mo105": 1.72, "H133": -0.41}, "gap_eV": {"r²SCAN+rVV10": 1.37, "HSE06-D3(BJ)": 2.58}, "dipole_e_Å": 0.57}, {"state": "the products together on the surface", "bonded_neighbours_Å": {"Mo105": "H133 1.73, N125 1.92, N107 1.94, N100 2.02, N116 2.38", "N116": "H134 1.01, C117 1.47, C115 1.47, Mo105 2.38", "H133": "Mo105 1.73", "H134": "N116 1.01"}, "bader_charges_e": {"Mo105": 1.76, "N116": -1.05, "H133": -0.41, "H134": 0.37}, "gap_eV": {"r²SCAN+rVV10": 1.41, "HSE06-D3(BJ)": 2.71}, "dipole_e_Å": 0.45}], "vibrations_at_its_top": {"method": "r²SCAN+rVV10, harmonic, with imaginary wavenumbers written as negative", "moving_atoms": "C2H8MoN", "zero_point_energy_less_the_reactants_eV": 0.12, "wavenumbers_per_cm": [3091, 3057, 3000, 2978, 2950, 2926, 1805, 1724, 1501, 1488, 1473, 1464, 1448, 1424, 1264, 1252, 1156, 1149, 1077, 1073, 997, 920, 683, 512, 341, 331, 315, 245, 236, 201, 196, 164, 104, 87, 64, -1149]}, "positions_Å": {"the saddle": "N100 6.92 7.47 14.01; Mo105 7.04 8.17 15.90; N107 5.39 7.51 16.65; C115 9.81 7.03 15.96; N116 8.49 6.79 16.51; C117 8.12 5.39 16.59; H118 9.89 6.66 14.93; H119 10.01 8.10 15.97; H120 10.58 6.53 16.57; H121 8.02 4.93 15.60; H122 7.16 5.30 17.12; H123 8.88 4.83 17.15; N125 6.98 10.13 15.98; H133 7.58 8.46 17.73; H134 8.12 7.66 17.43", "the surface after the step": "N100 6.97 7.42 14.01; Mo105 7.47 8.05 15.78; N107 6.61 7.50 17.38; N125 7.33 9.98 15.81; H133 9.05 7.41 15.93"}, "notes_on_the_results": {"doubts": ["The single point of the path's end has a force of 0.32 eV/Å, where the run that made its structure had 0.02.", "The single point of the surface after the step has a force of 0.15 eV/Å, where the run that made its structure had 0.02.", "The single point of the settled product has a force of 0.10 eV/Å, where the run that made its structure had 0.03."]}}], "rates": {"about": "Rates are by transition-state theory, from each named method's energies on r²SCAN+rVV10's structures, with a value for each temperature. The spread is the range of the methods' logarithms. rev-vdW-DF2 and optB88-vdW are close kin, so their agreement shows little. Gases are ideal, with their translation, rigid rotation, symmetry number and spin. Calculated vibrations are r²SCAN+rVV10's harmonic ones, of the whole molecule and of the surface's light atoms that it engages. A small imaginary one counts as real, and any under 50 cm⁻¹ is raised to that. Every site is taken to cover 0.2 nm², to match the calculated one, to ignore its neighbours and to trap each molecule that strikes it while it's empty. Desorption follows from that by detailed balance. “At once” marks a constant over kT/h, about 10¹³ s⁻¹, where this theory fails and no spread is given. A reaction's rate is how fast an unreacted site is converted for good, if that were its only reaction. A product can fall back until its by-product leaves, or until a further step uses it up, which is assumed to take a second. Only the time that a site spends unreacted is counted, so a rate can exceed that step's. The rate includes the wait for a molecule, so it can't exceed the collisions, and methods that all reach that limit may still differ on the barrier. Tunnelling, other conformers and a weakly bound molecule's free gliding are left out, so the spread isn't the whole error. These are single steps on an ideal face, and not rates of growth.", "celsius": [150, 250, 350, 450], "gas_pressure_Pa": 10, "log10_collisions_with_a_site_per_second": [5.3, 5.2, 5.2, 5.1], "the_whole_molecule": {"vibrations": "calculated", "entropy_of_adsorption_J_per_mol_K_at_250_C_and_1_bar": -132, "desorption": {"log10_rate_constant_per_second": {"r²SCAN+rVV10": ["at once", "at once", "at once", "at once"], "rev-vdW-DF2": ["at once", "at once", "at once", "at once"], "optB88-vdW": ["at once", "at once", "at once", "at once"], "HSE06-D3(BJ)": ["at once", "at once", "at once", "at once"], "ωB97M-V": ["at once", "at once", "at once", "at once"]}}, "log10_share_of_sites_taken_if_it_did_not_react": {"r²SCAN+rVV10": [-10.2, -10.3, -10.4, -10.5], "rev-vdW-DF2": [-11.2, -11.1, -11.1, -11.1], "optB88-vdW": [-11.4, -11.3, -11.2, -11.2], "HSE06-D3(BJ)": [-13.0, -12.6, -12.3, -12.1], "ωB97M-V": [-12.6, -12.2, -12.0, -11.9], "spread": [2.8, 2.3, 1.9, 1.6]}}, "reactions": [{"equation": "Mo(NMe₂)₃* + H₂ → MoH(NMe₂)₂* + HNMe₂", "vibrations": "calculated", "over_its_transition_state_from_the_bound_molecule": {"log10_prefactor_per_second_at_250_C": 13.2, "arrhenius_activation_energy_eV_at_250_C": {"r²SCAN+rVV10": 1.0, "rev-vdW-DF2": 1.0, "optB88-vdW": 1.01, "HSE06-D3(BJ)": 0.86, "ωB97M-V": 0.85}, "log10_rate_constant_per_second": {"r²SCAN+rVV10": [1.3, 3.6, 5.1, 6.3], "rev-vdW-DF2": [1.4, 3.6, 5.2, 6.3], "optB88-vdW": [1.1, 3.5, 5.0, 6.2], "HSE06-D3(BJ)": [3.0, 4.9, 6.3, 7.2], "ωB97M-V": [3.1, 5.0, 6.3, 7.3], "spread": [2.0, 1.5, 1.3, 1.1]}}, "log10_reverse_rate_constant_per_second": {"r²SCAN+rVV10": [4.1, 5.9, 7.1, 8.0], "rev-vdW-DF2": [4.6, 6.3, 7.5, 8.3], "optB88-vdW": [3.9, 5.7, 6.9, 7.8], "HSE06-D3(BJ)": [2.1, 4.3, 5.7, 6.8], "ωB97M-V": [0.8, 3.2, 4.9, 6.0], "spread": [3.8, 3.1, 2.6, 2.3]}, "desorption_of_its_by_product": {"log10_prefactor_per_second_at_250_C": 17.6, "arrhenius_activation_energy_eV_at_250_C": {"r²SCAN+rVV10": 0.82, "rev-vdW-DF2": 0.73, "optB88-vdW": 0.89, "HSE06-D3(BJ)": 0.83, "ωB97M-V": 0.95}, "log10_rate_constant_per_second": {"r²SCAN+rVV10": [7.9, 9.8, 11.0, 11.9], "rev-vdW-DF2": [8.9, 10.6, 11.7, 12.5], "optB88-vdW": [7.0, 9.0, 10.4, 11.4], "HSE06-D3(BJ)": [7.7, 9.6, 10.9, 11.8], "ωB97M-V": [6.3, 8.5, 9.9, 11.0], "spread": [2.6, 2.1, 1.8, 1.5]}}, "log10_chance_that_a_colliding_molecule_reacts_before_it_leaves": {"r²SCAN+rVV10": [-14.1, -11.9, -10.4, -9.3], "rev-vdW-DF2": [-15.1, -12.7, -11.1, -9.9], "optB88-vdW": [-15.5, -13.0, -11.4, -10.1], "HSE06-D3(BJ)": [-15.3, -12.9, -11.3, -10.1], "ωB97M-V": [-14.7, -12.4, -10.8, -9.7], "spread": [1.4, 1.1, 1.0, 0.8]}, "log10_rate_per_site_per_second": {"r²SCAN+rVV10": [-8.8, -6.7, -5.3, -4.2], "rev-vdW-DF2": [-9.9, -7.5, -6.0, -4.8], "optB88-vdW": [-10.2, -7.8, -6.2, -5.0], "HSE06-D3(BJ)": [-10.1, -7.7, -6.1, -4.9], "ωB97M-V": [-9.5, -7.2, -5.7, -4.6], "spread": [1.4, 1.1, 0.9, 0.8]}}]}, "notes_on_the_results": {"doubts": ["D3's coefficients for Mo switch near these structures, by a step of about 0.11 eV for each such atom, so HSE06-D3(BJ)'s values are less sure."]}, "run_times": ["r²SCAN+rVV10 relaxation, with the learned potential PET-MAD choosing the steps, 8 runs (124 to 134 atoms): 84 to 888 s each on 16 vCPUs (AMD EPYC, Intel Xeon).", "r²SCAN+rVV10 single point, with a search for lower electronic states, 12 runs (124 to 134 atoms): 121 to 926 s each on 16 vCPUs (AMD EPYC, Intel Xeon).", "r²SCAN+rVV10 relaxation of a molecule in the DFT code, with the learned potential PET-MAD choosing the steps, 2 runs (2 to 10 atoms): 15 to 45 s each on 8 vCPUs (AMD EPYC, Intel Xeon).", "r²SCAN+rVV10 single point of a molecule in the DFT code, with a search for lower electronic states, 2 runs (2 to 10 atoms): 15 to 79 s each on 8 vCPUs (AMD EPYC, Intel Xeon).", "search for the step's paths with the learned potential PET-MAD and D3(BJ) (134 atoms): 2,891 s on 16 vCPUs (AMD EPYC).", "first guesses at the step's saddles with the learned potential PET-MAD and D3(BJ) (134 atoms): 561 s on 16 vCPUs (AMD EPYC).", "searches for saddles and their ends with a learned potential, and not DFT, 3 runs (134 atoms): 21 to 95 s each on one shared H100.", "turning groups about their bonds, with no energies: 3 s on 4 vCPUs (AMD EPYC).", "checks of the proposed structures with the learned potential PET-MAD and D3(BJ) (134 atoms): 584 s on 8 vCPUs (AMD EPYC).", "r²SCAN+rVV10 search for saddles and their ends in the DFT code, with the learned potential PET-MAD choosing the steps (134 atoms): 8,532 s on 32 vCPUs (Intel Xeon).", "anneals by molecular dynamics, and relaxations with a learned potential, and not DFT (124 atoms): 15 s on one shared H100.", "rev-vdW-DF2 single point, with a search for lower electronic states, 3 runs (124 to 134 atoms): 77 to 221 s each on 16 vCPUs (AMD EPYC, Intel Xeon).", "optB88-vdW single point, with a search for lower electronic states, 3 runs (124 to 134 atoms): 82 to 161 s each on 16 vCPUs (AMD EPYC, Intel Xeon).", "HSE06-D3(BJ) single point, with a search for lower electronic states, 3 runs (124 to 134 atoms): 739 to 1,686 s each on 16 vCPUs (AMD EPYC, Intel Xeon).", "ωB97M-V single point, with a search for lower electronic states, 3 runs (124 to 134 atoms): 1,797 to 4,049 s each on 16 vCPUs (AMD EPYC, Intel Xeon).", "rev-vdW-DF2 single point of a molecule in the DFT code, with a search for lower electronic states, 2 runs (2 to 10 atoms): 9 to 87 s each on 8 vCPUs (AMD EPYC, Intel Xeon).", "optB88-vdW single point of a molecule in the DFT code, with a search for lower electronic states, 2 runs (2 to 10 atoms): 10 to 87 s each on 8 vCPUs (AMD EPYC, Intel Xeon).", "HSE06-D3(BJ) single point of a molecule in the DFT code, with a search for lower electronic states, 2 runs (2 to 10 atoms): 16 to 76 s each on 8 vCPUs (Intel Xeon).", "ωB97M-V single point of a molecule in the DFT code, with a search for lower electronic states, 2 runs (2 to 10 atoms): 22 to 136 s each on 8 vCPUs (AMD EPYC, Intel Xeon).", "rev-vdW-DF2 single points on 4 structures in the DFT code, with a search for lower electronic states (134 atoms): 788 s on 16 vCPUs (Intel Xeon).", "optB88-vdW single points on 4 structures in the DFT code, with a search for lower electronic states (134 atoms): 603 s on 16 vCPUs (Intel Xeon).", "HSE06-D3(BJ) single points on 4 structures in the DFT code, with a search for lower electronic states (134 atoms): 2,553 s on 16 vCPUs (AMD EPYC).", "ωB97M-V single points on 4 structures in the DFT code, with a search for lower electronic states (134 atoms): 9,725 s on 16 vCPUs (Intel Xeon).", "r²SCAN+rVV10 force constants by finite differences in the DFT code, 12 runs (124 to 134 atoms): 43 to 1,481 s each on 16 vCPUs (AMD EPYC, Intel Xeon).", "r²SCAN+rVV10 force constants by finite differences in the DFT code, 2 runs (2 to 10 atoms): 29 to 165 s each on 8 vCPUs (AMD EPYC)."]}